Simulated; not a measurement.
{"formula": "Rb2CdNp2Se6", "space_group": "C2/m", "property": "Mössbauer parameters", "of": {"nucleus": "237Np"}, "method": {"name": "r²SCAN+rVV10", "program": "dft", "known_error": "In our tests its isomer shifts missed 6 measured ones by 6 mm/s on average, of a range of 92."}, "notes": ["The parameters are for atoms at rest. They are calculated with harder PAW data than usual. Velocities are for the γ ray of 59.54 keV. The coupling is eQVzz, for the ground level's tabulated quadrupole moment Q of +3886 mb (Stone, IAEA, INDC(NDS)-0833, 2021).", "The isomer shift is against NpAl₂, from the density at the nucleus by a straight line that is fitted to the measured shifts of 6 sites. So few sites, of which only one is in a metal, make the known error itself unsure. The one of Np(VI) was missed by 16 mm/s when it was left out of the fit. We haven't compared this nucleus's calculated couplings with measured ones.", "Spin–orbit coupling is left out, which can move the gradients at and beside Np. In our tests it moved some heavy elements' by next to nothing, and Bi's in Bi₂Se₃ by over half.", "The gradients are those of the magnetic state, whose order, uneven filling of the orbitals or slight distortion can give a site a gradient or an asymmetry that the structure's symmetry forbids.", "The remaining notes are on the crystal's structure and ground state.", "A partly filled 5f shell has several states in r²SCAN, and a calculation can end in one that is up to 0.1 eV per atom above the lowest, with another gap and another ranking of the magnetic orders.", "The ground state's moments on neptunium are the spins alone, without the orbital moments that spin–orbit coupling brings. The real moments on neptunium, and their order, may be quite different, or they may vanish.", "r²SCAN puts the filled 5f levels of neptunium too high and the empty ones too low, so the real gap may be much wider than r²SCAN's.", "r²SCAN+rVV10 can choose the wrong magnetic order, or give one to a crystal that really has none."], "values": {"sites": {"Np": {"isomer_shift_mm_per_s": -2, "quadrupole_coupling_mm_per_s": null}}}, "structure": {"cell": {"a": 7.19, "b": 12.37, "c": 8.349, "beta": 105.65}, "sites": [["Rb", "4g", 0, 0.162, 0], ["Cd", "2c", 0, 0, 0.5], ["Np", "4h", 0, 0.3333, 0.5], ["Se", "4i", 0.2721, 0, 0.3092], ["Se", "8j", 0.2337, 0.1711, 0.6945]], "relaxed_in": "r²SCAN+rVV10", "starting_structure": "a calculated one from the Alexandria database"}, "ground_state": {"method": "r²SCAN+rVV10", "program": "dft", "energy_above_hull_meV_per_atom": 51, "magnetic_order": "antiferromagnetic"}, "notes_on_the_results": {"notes": ["At Np the calculation gives a quadrupole coupling eQVzz of −30.67 mm/s, from Vzz = −15.7 at 44° to its shortest bond (to Se) and η = 0.71, with Vzz in 10²¹ V/m².", "No quadrupole coupling is given as a value, since the f shell may be partly filled, and this calculation can't be relied on for which of its orbitals are filled.", "No hyperfine field is given, since at Np it usually comes mostly from the 5f electrons' orbital moment, which needs spin–orbit coupling."]}, "run_times": {"this_property": ["r²SCAN+rVV10 single point with electric field gradients (22 atoms, 147 k-points, spin-polarised, 800 eV cutoff): 11 min on 32 vCPUs (Intel Xeon)."]}}